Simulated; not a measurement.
{"formula": "YCo4B4", "space_group": "P4_2/nmc", "property": "orbital make-up of the electronic states", "method": {"name": "r²SCAN, with Löwdin's projections of the states", "program": "our DFT code", "known_error": "In our tests on 61 crystals, our DFT code and VASP agreed within 0.05 eV on a centre and 1 point on a share nine times in ten, but another choice of orbitals often changes a share by 10 to 60% of itself, and typically moves a centre by 0.1 eV, or by 0.3 for an early metal's d and 0.7 for a metal's p."}, "notes": ["Our DFT code projects the states on free atoms' orbitals, made orthogonal by Löwdin's method, and our own script averages over energy, so counts and shares are approximate.", "A shell's centre is the mean energy of the middle 80% of its filled states, over all its element's atoms, and its marks are the means around their 10% and 90% points. Its count includes its share of the bonds, so a formally empty shell has one too.", "Energies are from the Fermi level, and states are counted down to −12 eV, or −17 for Y 4d and B 2p. A shell may have gaps between its marks, so its centre is a mean and needn't be a level. Weight in a distant band can pull a mark far out, and the centre too.", "Densities of states are of both spins, and are converged to about 5%, except beside narrow peaks and in dips. Those at the Fermi level are averaged over about 0.1 eV, so beside a steep edge they take in its tail.", "The rest of the states lies in shells that aren't named, such as most elements' outer s, or in no orbital, as between the atoms. Most metals' empty p shells aren't projected on, so their neighbours' counts and shares take in part of that weight.", "The d shell of Y is wide enough to take in part of the neighbours' states, so its weight in the filled states and at the Fermi level can be too high.", "The remaining notes are on the crystal's structure and ground state.", "A real form can lie above another if it is made at high pressure or temperature. DFT can also misrank two forms, as r²SCAN puts rutile above anatase, and hcp Co above bcc.", "r²SCAN puts the magnetic metals Cr, Fe and Co too low in energy beside many of their compounds, so one that has been made can seem unstable, most of all where that element is among its competing phases.", "r²SCAN can give a metal moments that are too large, or that the real one lacks, and can choose the wrong order."], "caution": "The crystal's structure or ground state is in some doubt; see the notes after the results.", "structure": {"origin_choice": 2, "cell": {"a": 4.995, "c": 6.929}, "sites": [["Y", "2a", 0.75, 0.25, 0.75], ["Co", "8g", 0.25, 0.5044, 0.6157], ["B", "8g", 0.25, 0.0743, 0.9099]], "relaxed_in": "r²SCAN", "starting_structure": "a calculated one from the Materials Project"}, "values": {"filled_shells": {"Y 4d": {"electrons_per_atom": 2.2, "centre_eV": -3.73, "lower_mark_eV": -9.2, "upper_mark_eV": -0.7}, "Co 3d": {"electrons_per_atom": 7.8, "centre_eV": -2.42, "lower_mark_eV": -4.9, "upper_mark_eV": -0.8}, "B 2p": {"electrons_per_atom": 2.6, "centre_eV": -4.52, "lower_mark_eV": -8.1, "upper_mark_eV": -1.7}}, "states_at_the_fermi_level_per_eV_per_atom": 0.38, "mean_states_per_eV_per_atom_in_ranges_from_the_fermi_level": {"−1.5 to 0 eV": 0.82, "−0.3 to 0 eV": 0.42, "0 to 0.3 eV": 0.32, "0 to 1.5 eV": 0.48}, "shares_at_the_fermi_level_percent": {"Co 3d": 65, "B 2p": 20, "Y 4d": 9, "the rest": 7}, "states_at_the_fermi_level_per_eV_per_atom_of_its_element": {"Y 4d": 0.29, "Co 3d": 0.55, "B 2p": 0.17}}, "ground_state": {"method": "r²SCAN", "program": "our DFT code", "energy_above_hull_meV_per_atom": 17, "magnetic_order": "antiferromagnetic", "kind_of_order_is_decided_in_this_method": false}, "notes_on_the_results": {"notes": ["Within 1.5 eV of the Fermi level the density of states, per eV and atom and averaged over about 0.1 eV, is highest (1.46) at −1.40 eV. It stays above half of that from −2.73 to −0.73 eV. Within 1.5 eV of the Fermi level it is lowest (0.27) at +0.25 eV.", "The remaining notes are on the crystal's structure and ground state.", "The crystal lies 17 meV per atom above another structure of this formula, one built by analogy with a form of SmCo₄B₄, in space group P4_2/n.", "The magnetic order is undecided, since the lowest states are too close to rank with confidence.", "In its magnetic order, a distortion strains the crystal by up to 0.5% and shifts atoms by up to 0.04 Å, which is averaged out in the structure that is given."]}, "run_times": {"this_property": ["Our DFT code, r²SCAN single point with density of states (36 atoms, 175 k-points, 832-point k-mesh for the density of states, spin-polarised): 7.4 min on 16 vCPUs (AMD EPYC)."]}}